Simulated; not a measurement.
{"formula": "NaVO3", "space_group": "C2/c", "property": "refractive index and optical absorption", "method": {"name": "r²SCAN by independent particles, moved to HSE06's gap, without excitons, local fields, phonons or spin–orbit coupling", "program": "dft", "known_error": "In our tests on 54 crystals with direct gaps over 1.2 eV, it missed the refractive index measured below the gap by 3% on average, while Abbe numbers were about a quarter too high, and absorption near the edge was often only half the measured."}, "notes": ["The onsets share the error of HSE06's gap. In our tests on 35 oxides of early transition metals to which it gave over 4 eV, HSE06's gap was always wider than the measured one, mostly an edge of absorption, by 1.0 eV on average.", "Coordinates of k are in the reciprocal axes of the conventional cell.", "The remaining notes are on the crystal's structure and ground state.", "A measured crystal that otherwise matches it is reported with a distortion to a lower symmetry, which the calculated one lacks.", "In a chromate or an alkali metal's vanadate, the gap in r²SCAN can be too wide, as four were by 15 to 23% in our tests."], "values": {"refractive_index_at_long_wavelengths": 1.88, "electronic_permittivity": 3.55, "refractive_index_at_589_nm": 1.93, "refractive_index_at_589_nm_by_polarisation": {"at 9° from c": 1.85, "along b": 1.96, "nearly perpendicular to the bc plane": 1.98}, "birefringence_at_long_wavelengths": 0.129, "birefringence_at_589_nm": 0.129, "abbe_number": 24, "onset_of_direct_absorption_at_1_per_μm_eV": 4.91, "onset_above_band_gap_eV": 0.04, "onset_of_direct_absorption_at_10_per_μm_eV": 4.99, "direct_absorption_at_589_nm_per_μm": 0, "efficiency_of_an_ideal_solar_cell_0.5_μm_thick_by_direct_absorption_percent": 0.0}, "measured": ["Measured on NaVO3 (β, metamunirite, Pnma): refractive index 1.78 (at 589 nm, least principal value)."], "structure": {"cell": {"a": 10.615, "b": 9.424, "c": 5.877, "beta": 109.62}, "sites": [["Na", "4e", 0, 0.088, 0.25], ["Na", "4e", 0, 0.7159, 0.25], ["V", "8f", 0.2078, 0.4102, 0.2327], ["O", "8f", 0.1276, 0.1001, 0.6662], ["O", "8f", 0.1434, 0.2513, 0.1738], ["O", "8f", 0.1476, 0.4967, 0.4498]], "relaxed_in": "r²SCAN", "starting_structure": "a measured one from the Crystallography Open Database"}, "ground_state": {"method": "r²SCAN", "program": "dft", "energy_above_hull_meV_per_atom": 0, "magnetic_order": "none"}, "notes_on_the_results": {"notes": ["Every transition is moved up by 1.25 eV, which makes the least direct gap 4.90 eV, as in HSE06. The band gap in HSE06 is 4.87 eV, and without phonons nothing is absorbed between the two.", "The transition across r²SCAN's least direct gap, at a point near k = (0.17, 0, −0.22), is weak: its Kane energy 2|p|²/m is 0.04 eV, as a mean over polarisations. The first transition at that point whose mean Kane energy is 1 eV or more lies 1.64 eV higher. But absorption is strong just above that gap, so the transition across the least direct gap doesn't describe the edge.", "The polarisations' onsets lie close together: their spread, from where one reaches 1 per μm to where all do, is 0.03 eV.", "Up to 12 eV, the mean ε₂, smoothed, has 5 peaks, of which the lowest in energy and the most prominent are 3.6 at 5.2 eV, 5.8 at 6.0 eV, 4.1 at 8.1 eV and 5.8 at 9.3 eV.", "The remaining notes are on the crystal's structure and ground state.", "The crystal's relaxation began in space group Cc with 20 atoms in the primitive cell, and ended within 0.03 Å of the higher symmetry of space group C2/c."]}, "run_times": {"this_property": ["HSE06 single point with band energies (20 atoms, 18 k-points, bands at 8 k-points): 17 s on 16 vCPUs (AMD EPYC).", "r²SCAN single point with independent-particle optics, 2 runs (20 atoms, 60 k-points): 28 s (1 k-point for the optics, 55 empty bands) and 6.8 min (80 empty bands) on 4 vCPUs (AMD EPYC).", "Together these used 33 vCPU-minutes."]}}